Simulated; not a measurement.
{"film": "amorphous InGaZnO₄ (cooled at 3 K/ps)", "defect": "one added H", "method": "Plane-wave PAW DFT in VASP 6.6.1, with the potentials In_d, Ga_d_GW, Zn, O and H, at 450 eV, in a periodic amorphous cell of about 72 metal atoms, made self-consistent at the one k-point (¼, ¼, ¼). Each run begins with a rough one in PBEsol, which in a charged cell gives a BRMIX warning, as it starts from neutral atoms. Every run is a single point at a structure that r²SCAN relaxed in our DFT code, in a cell that a learned potential had quenched. A defect's structure is a minimum from a search about one site. It needn't be the lowest there, nor its charge the stable one. The cell has one defect for about 100 O, and a uniform background cancels any charge. Its O are matched to the perfect film's by the least movement, which also names any vacant site, and a distance from the defect is from the nearest of that site and its H. r²SCAN and LAK are meta-GGAs, and HSE06 is a screened hybrid. A quadrupole coupling, as NMR sees it, is C_Q = eQV_zz/h, where V_zz is the largest principal value in size of the electric field gradient at the nucleus, with the atoms at rest and no spin. η is that tensor's asymmetry, from 0 to 1, and near 1 the sign of C_Q means little. Q is 2.85783 for ²H, −25.58 for ¹⁷O, 772 for ¹¹⁵In, 107 for ⁷¹Ga and 122 for ⁶⁷Zn, in mb (Pyykkö, Mol. Phys. 116, 1328, 2018), the last good to 8%. The cores are frozen, so their polarisation is left out. The atoms described are any H, any hydroxyl's O, the nearest metal to any H on metal and, where electrons are trapped, the nearby metal or pair of metals whose spheres gain most s electrons in r²SCAN. Beside an H, those must also match the metals that hold the electrons in our DFT code. If that leaves no O or no metal, the most changed one is added, which is that within 4 Å whose 1s level the defect moves most, up or down. In, Ga and Zn count as bonded to O within 2.65, 2.35 and 2.5 Å, and to H within 2.45, 2.2 and 2.25, and H to O within 1.3.", "film's_making": "The film is modelled by 8 cubic, periodic and stoichiometric cells of 168 atoms, with no surface and no hydrogen of their own. A learned potential cooled each from a melt, at 3 K/ps from 1,900 to 700 K, at no pressure. r²SCAN relaxed the cells to zero pressure, though a cube keeps a shear stress of about 1 GPa, and aged them: it put a vacancy (neutral, and +2) or a proton at each O, or a hydride beside each metal atom, relaxed, undid that and relaxed again, and kept any form that was over 0.04 eV lower with no O–O or metal–metal bond. A wider search can still find lower ones. A sputtered or ALD film isn't made so, and its structure may differ.", "known_errors": "Against PySCF's r²SCAN with all electrons in 11 small molecules, the gradients at In, Ga and Zn were on average 10 to 12% too small with the usual potentials, and 2 to 4% with semicore ones, which free the next s and p shells. With either they were about 4% too small at O, and 3% too large at H. In four cells of amorphous InGaZnO₄, semicore potentials raised In's by 10%, Ga's by 9% and Zn's by 4%. No value here is corrected for that. In five defects' cells with the usual potentials, a cutoff of 600 eV or four k-points moved an element's in r²SCAN by under 1% on average. No larger cell was tried, and no second code has repeated a film.", "lab_check": "Against seven measured couplings of Zn, Ga and O in crystalline oxides and hydroxides, r²SCAN's median miss was 20%, which misses our bar of 15%, LAK's 20% and HSE06's 18%. r²SCAN's were 20 to 26% too small at three Ga, 43% at the one Zn, and up to 17% too large at three O. With semicore potentials, which we tried afterwards, its median miss was 18%. We found none at In or H, or in a film.", "series": "Quadrupole couplings: added H atoms in amorphous InGaZnO₄ (cooled at 3 K/ps)", "cell": {"name": "cell 2, site 92", "atoms_with_no_defect": "In24 Ga24 Zn24 O96", "side_Å": 12.95, "film's_density_g/cm³": 5.88}, "charge": "+1", "hydrogen_is": "a hydroxyl", "atoms_within_4_Å_of_the_defect_or_described_below,_by_their_numbers_in_this_cell,_xyz_in_Å": "H 168: 0.00 0.00 0.00; O 83: -0.41 -0.44 0.79; O 72: 0.96 0.69 -1.22; Zn 48: 0.72 -1.71 1.73; In 13: -0.36 0.90 2.42; O 124: 0.39 2.50 1.02; Ga 25: 1.66 -0.76 -2.20; Zn 66: 2.20 1.80 -0.37; Zn 56: -1.50 -1.06 -2.49; O 92: -1.01 -2.62 -1.48; O 89: -2.47 1.86 0.80; Ga 32: -1.15 3.00 0.12; Zn 54: 0.36 1.96 -2.59; O 108: 2.36 -2.13 -1.04; O 140: -2.66 0.42 -2.19; O 148: 0.26 -0.98 -3.34; In 0: -2.03 -2.88 0.28; O 125: -0.28 -1.00 3.47; O 116: -0.43 -3.24 1.61; O 82: -1.09 3.01 -1.75; O 103: 2.58 -1.74 1.97; O 87: -3.46 -1.31 -0.10; O 106: 1.70 1.22 3.11", "about_this_form": ["The film doesn't go back once this defect is undone, so its changes include a lasting rearrangement."], "nuclei": [{"nucleus": "²H of atom 168", "is": "a hydroxyl's H", "neighbours_(and_how_many_O_each_metal_has)": "nearest O at 0.990 and 1.70 Å; its O has Zn at 1.94 Å (4 O), In at 2.11 Å (5 O)", "C_Q_MHz": {"r²SCAN": 0.214, "LAK": 0.213, "HSE06": 0.215}, "η": {"r²SCAN": 0.04, "LAK": 0.04, "HSE06": 0.04}}, {"nucleus": "¹⁷O of atom 83", "is": "a hydroxyl's O", "neighbours_(and_how_many_O_each_metal_has)": "Zn at 1.94 Å (4 O), In at 2.11 Å (5 O); H at 0.990 Å", "from_the_defect_Å": 0.99, "in_the_perfect_film": "Zn at 1.91 Å (4 O), Zn at 1.97 Å (4 O), In at 2.08 Å (5 O), In at 2.56 Å (6 O)", "moved_from_there_Å": 0.32, "in_the_perfect_film_in_r²SCAN": {"C_Q_MHz": 3.48, "η": 0.94}, "C_Q_MHz": {"r²SCAN": -4.58, "LAK": -4.72, "HSE06": -4.68}, "η": {"r²SCAN": 0.46, "LAK": 0.38, "HSE06": 0.5}}, {"nucleus": "⁷¹Ga of atom 25", "is": "the most changed metal within 4 Å", "neighbours": "O at 1.81, 1.82, 1.88 and 1.92 Å; nearest metal Zn at 3.05 Å", "from_the_defect_Å": 2.86, "in_the_perfect_film": "O at 1.79, 1.83, 1.90 and 1.91 Å; nearest metal Zn at 2.98 Å", "moved_from_there_Å": 0.08, "in_the_perfect_film_in_r²SCAN": {"C_Q_MHz": -12.2, "η": 1.0}, "C_Q_MHz": {"r²SCAN": 10.6, "LAK": 10.7, "HSE06": 11.1}, "η": {"r²SCAN": 0.92, "LAK": 0.91, "HSE06": 0.9}}], "other_atoms_within_4_Å": {"columns": "the atom (and its neighbours), its distance from the defect in Å, C_Q in MHz in the perfect film in r²SCAN, the same here in r²SCAN, LAK and HSE06, and η here in r²SCAN", "rows": ["O 72 (GaZn2, was GaZn3) 1.70 3.22 3.18 3.10 3.18 0.49", "Zn 48 (4 O) 2.54 32.6 27.0 27.3 27.6 0.73", "In 13 (5 O) 2.61 -279 -242 -240 -255 0.48", "O 124 (InGa2Zn) 2.72 -3.90 -4.43 -4.21 -4.58 0.68", "Zn 66 (4 O) 2.86 -31.6 41.8 42.4 42.8 0.92", "Zn 56 (4 O) 3.10 -19.6 33.0 33.7 33.8 0.63", "O 92 (In2Zn) 3.17 4.17 4.71 4.39 4.88 0.26", "O 89 (InGaZn) 3.19 4.07 4.14 3.87 4.29 0.66", "Ga 32 (4 O) 3.22 -14.6 -13.4 -13.2 -13.9 0.59", "Zn 54 (4 O) 3.27 20.2 21.3 21.8 21.6 0.41", "O 108 (Ga3) 3.35 6.29 6.23 5.86 6.44 0.45", "O 140 (In3Zn) 3.47 -2.74 -3.10 -2.97 -3.15 0.42", "O 148 (InGaZn, was In2Ga) 3.49 5.61 -4.51 -4.24 -4.73 0.85", "In 0 (5 O, was 6 O) 3.53 316 346 342 363 0.22", "O 125 (In2GaZn) 3.62 2.80 2.55 2.37 2.72 0.60", "O 116 (In2Zn2) 3.65 -2.40 -2.48 2.35 -2.57 0.99", "O 82 (In2GaZn) 3.65 -2.98 -2.73 -2.65 -2.81 0.41", "O 103 (InGaZn2) 3.68 -1.98 -1.76 -1.66 -1.83 0.84", "O 87 (In3Ga) 3.70 -2.47 -2.00 -1.95 -2.03 0.92", "O 106 (InGaZn2) 3.74 1.65 -1.69 -1.58 -1.81 0.83"]}, "run_times": ["r²SCAN ground state, with core levels and field gradients, in VASP, 2 runs (168 to 169 atoms): 750 to 777 s each on 16 vCPUs (AMD EPYC, Intel Xeon).", "LAK ground state, with core levels and field gradients, in VASP (169 atoms): 741 s on 16 vCPUs (AMD EPYC).", "HSE06 ground state, with core levels and field gradients, in VASP (169 atoms): 4,098 s on 16 vCPUs (AMD EPYC)."]}